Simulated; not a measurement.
{"formula": "BaIn2F8", "space_group": "C2/m", "property": "effective masses", "method": {"name": "r²SCAN without spin–orbit coupling or phonons, as the bare bands' conductivity masses, averaged over each edge's carriers at 300 K", "program": "The DFT code and BoltzTraP2 26.3.1", "known_error": "We have no test on bands as narrow as its holes', whose masses depend strongly on the functional, and whose real carriers often hop as small polarons, while in our tests the electrons' masses of 12 semiconductors were 8% off HSE06's."}, "notes": ["A carrier's mass is the harmonic mean over directions.", "The distance to the next band is the least at one k-point, among the states within 0.1 eV of the edge.", "Coordinates of k are in the reciprocal axes of the conventional cell.", "The remaining notes are on the crystal's structure and ground state.", "The gap of a halide in r²SCAN is typically 25 to 35% too narrow, by our tests."], "structure": {"cell": {"a": 6.734, "b": 10.263, "c": 4.159, "beta": 98.75}, "sites": [["Ba", "2a", 0, 0, 0], ["In", "4h", 0, 0.3256, 0.5], ["F", "4g", 0, 0.2648, 0], ["F", "4i", 0.3978, 0, 0.2272], ["F", "8j", 0.1882, 0.1415, 0.5608]], "relaxed_in": "r²SCAN", "starting_structure": "a calculated one, made by putting other elements into a structure from the Materials Project or the Crystallography Open Database and relaxing it with the learned potential PET-OMat"}, "values": {"electron_mass_mₑ": 0.49, "electron_masses_by_direction_mₑ": {"at 10° from [10−1]": 0.44, "at 17° from [101]": 0.52, "along b": 0.53}, "electron_density_of_states_mass_mₑ": 0.49, "effective_density_of_conduction_states_at_300_K_per_cm3": 8.5e+18, "conduction_bottom_at": "Γ", "distance_to_the_next_conduction_band_eV": 2.62, "hole_mass_mₑ": 8.8, "hole_masses_by_direction_mₑ": {"at 8° from [10−1]": 4.2, "along b": 16, "at 19° from [101]": 26}, "hole_density_of_states_mass_mₑ": 14, "effective_density_of_valence_states_at_300_K_per_cm3": 1.3e+21, "valence_top_at": "near k = (0.29, 0, 0.21)", "distance_to_the_next_valence_band_eV": 0.3}, "ground_state": {"method": "r²SCAN", "program": "dft", "energy_above_hull_meV_per_atom": 0, "magnetic_order": "none"}, "notes_on_the_results": {"notes": ["The valence band comes within 0.02 eV of its top at Γ too."]}, "run_times": {"this_property": ["r²SCAN single point with band energies, 2 runs (11 atoms, 72 k-points): 6 s (bands at 1 k-point) and 15 s (bands at 109 k-points) on 4 vCPUs (AMD EPYC).", "r²SCAN single point with band energies, 4 runs (11 atoms, 72 k-points): from 7 s (bands at 177 k-points) to 15 s (bands at 320 k-points) on 16 vCPUs (AMD EPYC), summing to 40 s.", "BoltzTraP2, band interpolation and Boltzmann transport (11 atoms, 3 bands, 557 irreducible k-points): 5 s on 4 vCPUs (AMD EPYC).", "Together these used 12 vCPU-minutes."]}}